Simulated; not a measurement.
{"step": "SiH2I2* → SiHI2* + H*", "covered_by": "Ni*, 24 in the cell, or 22.9 a nm²", "face": "δ-Ni₂Si(100)", "about": "Part of a network of reactions for the thermal atomic layer deposition of Ni2Si on itself. The slab was cut from the crystal at rev-vdW-DF2's lattice (a = 5.016, b = 3.715, c = 7.040 Å), and is 6.9 Å thick, with its lowest 44% of atoms held and Ni outermost. In rev-vdW-DF2 it had the lowest surface energy, by only 1 to 3%, of 57 endings of 9 low-index faces that aren't polar, each in its smallest cell, at chemical potentials midway between those of the film's equilibria with its two neighbouring solids. In rev-vdW-DF2's tests of this slab with Cl, CO and an adatom, a finer k-mesh than the energies' moved an energy of adsorption by up to 0.007 eV (0.5%), a wider cell (where the site was the same) by 0.009 eV (0.7%), and more held layers by 0.07 eV (5.0%), where the percentages are of those energies' mean size. The film is taken to be this form of the crystal, though it may grow in another, or be amorphous.", "method": "Plane-wave PAW DFT in our DFT code. rev-vdW-DF2 made the structures and vibrations, from starts that learned potentials proposed, and r²SCAN+rVV10, optB88-vdW and RPBE are single points on those structures. optB88-vdW is close kin to rev-vdW-DF2, so their agreement shows little. RPBE has no dispersion, so it binds large fragments too weakly, to the slab and to each other. A star marks what is adsorbed. Energies are electronic, with no zero-point energy unless they say so. PET-MAD ran with D3 dispersion. The slab is Ni48Si24, with its lowest 32 atoms held, in a cell of 1.05 nm² by 25 Å, with a dipole correction. Its k-mesh is 2×2 shifted for structures and 3×3 for energies, which are extrapolated from a Gaussian smearing of 0.2 eV. Each energy had a search for lower electronic states. rev-vdW-DF2's also tested for a magnet, and the other methods have spin only where it found one. In a bond or a structure the slab's atoms are marked (s) and the layer's (l), and z is from the slab's highest atom under the layer alone. Atoms count as bonded within 1.22 times the sum of their covalent radii plus 0.1 Å, and hollows of different stacking aren't told apart. Wavenumbers are with the slab held still, so by the reduced mass the stretch of a bond to one of its atoms is too low, by up to about half where that atom is much the lighter. The layer is held still too, so the stretch of a heavy atom's bond to one of its light atoms can be several times too low. The layer serves as the surface. Its atoms stay near their places in the lowest arrangement found in which all touch the slab, and none of the slab's moves by over about 1.8 Å. Each energy is taken against that layer alone. Whatever the equation names is added to the whole layer. Whether such a layer would form, or last at a process's temperature, isn't tested here. Each reactant and product is at its lowest found, in a cell of its own with the whole layer. But SiH2I2* was sought by landing the free molecule, so a lower form may lie behind a barrier. A path may pass through such a form, and the values still count from the given one.", "the_layer_alone_in_rev-vdW-DF2": {"copies_by_their_bonds": {"Ni to 1 Ni": 8, "Ni to 3 Ni and 2 Si": 4, "Ni to 3 Ni": 4, "Ni to 1 Ni and 1 Si": 4, "Ni to 4 Ni and 1 Si": 4}, "contacts_of_bonding_length_between_copies": {"Ni–Ni": 72}}, "search": "The learned potential PET-MAD began 18 scans and 40 guesses with the bonds half made, and refined the lowest. DFT tried 1 of its lowest paths, and a lower one may exist. Moves between sites are taken to be faster than the step.", "known_errors": ["Against 15 barriers of small molecules on Ru, Rh, Ir and NiAl, derived from measurements (three are those of functionals that match molecular beams, one of them RPBE), the mean absolute error was 0.41 eV (46% of the mean size) in rev-vdW-DF2, 0.50 (55%) in r²SCAN+rVV10, 0.35 (39%) in optB88-vdW and 0.16 (18%) in RPBE. On average rev-vdW-DF2 put the 7 from the gas 0.56 eV (77%) too low, the 5 splittings on the surface 0.29 eV (31%) too low and the 3 recombinations 0.28 eV (22%) too high. In rev-vdW-DF2, 29 differences between them of over 0.2 eV (0.87 on average) were 58% off, and 86% had the right sign. So rev-vdW-DF2 missed our pass mark (0.2 eV and 25%, with differences under 50% off and 85% right in sign). RPBE met it. Trends between faces are barely tested. No measured case had a halogen, a precursor or a large ligand, or was on Mo or a silicide.", "That check is of clean faces. Among spectators only two values were checked, water's binding among O on Ru and CO's barrier to burning among O on Rh (with 0.44 of a layer, against the measured 0.5), and the mean absolute error was 0.18 eV (20% of the mean size) in rev-vdW-DF2, 0.33 (37%) in r²SCAN+rVV10, 0.18 (21%) in optB88-vdW and 0.27 (30%) in RPBE. These are too few for a pass.", "A lower arrangement may exist. A fragment that is no step's reactant has seldom had such a start.", "Of 161 random states and tops on covered faces, a search twice as long from another seed found one lower by over 0.1 eV for 29 (18%), by 1.12 eV at most, and only a higher one for 25. It found one for 1 of the 2 that had none.", "In 14 random cases with no spin in the narrower cells, VASP's r²SCAN+rVV10 gave the saddles' heights over their two ends within 0.008 eV of this program's on average (1.0% of their mean size), and 0.04 eV at worst."], "outcome": "The top is a saddle that was converged on DFT's forces, with a negative curvature along its mode. DFT relaxations from its two sides gave the structures before and after it. Those could stop at 0.05 eV/Å, so either may be a shelf and no true minimum. The saddle's mode hardly changes the reacting Si–H distance, so it's mainly another motion, such as a turn, a slide or an approach to the slab.", "top_above_the_reactants_eV": {"covered": {"rev-vdW-DF2": 0.05, "r²SCAN+rVV10": 0.13, "optB88-vdW": 0.07, "RPBE": 0.12, "range": "0.08 eV, of values near zero (0.08 eV without RPBE)"}, "clean": {"rev-vdW-DF2": 0.17, "r²SCAN+rVV10": 0.1, "optB88-vdW": 0.24, "RPBE": -0.07}}, "top_above_the_free_molecule_eV": {"covered": {"rev-vdW-DF2": -1.55, "r²SCAN+rVV10": -1.51, "optB88-vdW": -1.54, "RPBE": -0.16, "range": "1.39 eV, 117% of their mean size (0.04 eV without RPBE)", "signs": "agree"}, "clean": {"rev-vdW-DF2": -2.46, "r²SCAN+rVV10": -2.76, "optB88-vdW": -2.28, "RPBE": -1.42}}, "top_above_the_products_eV": {"covered": {"rev-vdW-DF2": 1.81, "r²SCAN+rVV10": 2.07, "optB88-vdW": 1.7, "RPBE": 1.94, "range": "0.37 eV, 20% of their mean size (0.37 eV without RPBE)"}}, "reaction_energy_eV": {"covered": {"rev-vdW-DF2": -1.75, "r²SCAN+rVV10": -1.94, "optB88-vdW": -1.63, "RPBE": -1.81, "range": "0.31 eV, 17% of their mean size (0.31 eV without RPBE)", "signs": "agree"}}, "rise_of_the_top_from_the_clean_face_eV": {"rev-vdW-DF2": 0.91, "r²SCAN+rVV10": 1.24, "optB88-vdW": 0.74, "RPBE": 1.26, "range": "0.52 eV, 50% of their mean size (0.50 eV without RPBE)", "signs": "agree"}, "rates": {"about": "By transition-state theory, at kT/h over the highest in free energy of the top and the two sides, with no tunnelling, diffusion or count of equivalent paths. Where two fragments meet, a constant is per site, and is to be multiplied by both coverages. The adsorbate's atoms vibrate harmonically on a rigid slab, with imaginary modes and those under 50 cm⁻¹ raised to that, which understates the entropy of what is loosely bound. They leave out the layer's own vibrations and the entropy of its arrangements.", "°C": [200, 300, 400], "forward": {"rev-vdW-DF2_zero_point_change_to_the_top_eV": -0.05, "rev-vdW-DF2_prefactor_over_the_top_at_300_°C_per_s": "2.4e+12", "log10_rate_constant_per_s": {"rev-vdW-DF2": [12.3, 12.3, 12.3], "r²SCAN+rVV10": [11.5, 11.6, 11.8], "optB88-vdW": [12.1, 12.2, 12.3], "RPBE": [11.5, 11.7, 11.8], "range": [0.8, 0.7, 0.5], "range_without_RPBE": [0.8, 0.7, 0.5]}}, "backward": {"rev-vdW-DF2_zero_point_change_to_the_top_eV": -0.01, "rev-vdW-DF2_prefactor_over_the_top_at_300_°C_per_s": "1.2e+13", "log10_rate_constant_per_s": {"rev-vdW-DF2": [-6.1, -2.7, -0.3], "r²SCAN+rVV10": [-8.9, -5.0, -2.3], "optB88-vdW": [-4.9, -1.7, 0.5], "RPBE": [-7.4, -3.8, -1.2], "range": [4.0, 3.3, 2.8], "range_without_RPBE": [4.0, 3.3, 2.8]}}, "from_the_gas": {"about": "Of an ideal gas that is trapped at every collision, and then either leaves or takes this step, on 15 sites a nm².", "collisions_per_site_and_s_at_10_Pa": [4800.0, 4400.0, 4000.0], "log10_chance_per_collision": {"rev-vdW-DF2": [0.0, 0.0, 0.0], "r²SCAN+rVV10": [0.0, 0.0, 0.0], "optB88-vdW": [0.0, 0.0, 0.0], "RPBE": [-2.7, -2.9, -3.0], "range": [2.7, 2.9, 3.0], "range_without_RPBE": [0.0, 0.0, 0.0]}}}, "in_rev-vdW-DF2": {"apart": {"SiH2I2*": "I to 2 Ni (×2)", "H*": "H to 3 Ni", "SiHI2*": "I to 2 Ni; Si to 2 Ni; H to 1 Ni"}, "along_the_path": {"before": {"eV_against_the_top_on_the_structures_mesh": -0.05, "parting_Si2–H3_Å": 1.5, "bonded": "I to 2 Ni (×2)"}, "top": {"eV_against_the_top_on_the_structures_mesh": 0.0, "parting_Si2–H3_Å": 1.52, "bonded": "I to 2 Ni (×2)"}, "after": {"eV_against_the_top_on_the_structures_mesh": -4.04, "parting_Si2–H3_Å": 2.63, "bonded": "I to 4 Ni; Si to 7 Ni; H to 3 Ni; I to 5 Ni"}}, "at_the_top": {"bonds_to_the_slab_Å": {"I1–Ni(l)": [2.55, 2.63], "I5–Ni(l)": [2.53, 2.71]}, "own_bonds_Å": {"I1–Si2": 2.57, "Si2–H3": 1.52, "Si2–H4": 1.5, "Si2–I5": 2.55}, "bader_charge_e": 0.12, "bader_charges_e": {"I1": -0.26, "Si2": 1.85, "H3": -0.57, "H4": -0.62, "I5": -0.28}, "work_function_eV": {"the_layer_alone": 4.95, "with_it": 4.16}, "moment_of_the_cell_μB": {"the_layer_alone": 10.81, "with_it": 9.44}, "wavenumbers_cm-1": "77i 20 33 36 67 89 93 228 278 327 443 591 754 1795 2078", "structure_Å": "I1 0.00 0.00 4.35; Si2 2.49 -0.61 4.60; H3 3.37 0.10 3.59; H4 2.81 -0.31 6.04; I5 2.78 -3.13 4.39; Ni(l) 0.42 0.51 1.89; Ni(l) -1.21 -1.23 2.37; Ni(l) 3.08 -2.05 1.93; Ni(l) 1.45 -3.78 2.34"}}, "notes": ["SiH2I2* is bound differently on the clean face (I to 1 Ni; Si to 2 Ni; H to 1 Ni; I to 2 Ni), so the two faces' values are of unlike states.", "SiH2I2* is taken as it lands from the gas, with no full bond from its Si to the slab. A form with one may be much lower, and may be the one in which it lands on another face.", "Past the top further bonds part, to give SiH* + H* + 2 I*, so the path doesn't end at the equation's products.", "The two faces' tops are bound in unlike ways, so their difference includes a change of path.", "Where a top lies below the reactants or the products, the barrier is only the rise to the higher of those."], "doubts": ["Some of these results are doubtful; see the notes after them."], "notes_on_the_results": {"doubts": ["SiH2I2* has a moment in r²SCAN+rVV10 that differs from rev-vdW-DF2's by over 2 μB, so that energy may include the slab's own magnetism.", "On PET-MAD 109 of 112 starts of SiH2I2* broke up, so it may split as it lands. Its state is only the lowest that stayed whole.", "In rev-vdW-DF2 2 of 5 starts of SiH2I2* on the clean face didn't stay as they were. The lowest of those became SiHI2* + H*, 0.02 eV below the given state, which may be short-lived.", "On PET-MAD 56 of 112 starts of SiH2I2* on the clean face broke up, so it may split as it lands. Its state is only the lowest that stayed whole.", "H* has a moment in r²SCAN+rVV10 that differs from rev-vdW-DF2's by over 2 μB, so that energy may include the slab's own magnetism.", "SiHI2* has a moment in r²SCAN+rVV10 that differs from rev-vdW-DF2's by over 2 μB, so that energy may include the slab's own magnetism.", "In rev-vdW-DF2 3 of 4 starts of SiHI2* didn't stay as they were. The lowest of those became H* + 2 I* + Si*, 2.47 eV below the given state, which may be short-lived.", "The top has a moment in r²SCAN+rVV10 that differs from rev-vdW-DF2's by over 2 μB, so that energy may include the slab's own magnetism.", "The layer alone has a moment in r²SCAN+rVV10 that differs from rev-vdW-DF2's by over 2 μB, so that energy may include the slab's own magnetism."]}, "run_times": ["a search for a fragment's layers with the learned potential PET-MAD (97 atoms): 2,556 s on 16 vCPUs (AMD EPYC).", "anneals by molecular dynamics, and relaxations with a learned potential, and not DFT (96 atoms): 114 s on one shared H100.", "relaxations with a learned potential, and not DFT (96 atoms): 1 s on one shared H100.", "rev-vdW-DF2 relaxation of a slab in our DFT code, 4 runs (96 atoms): 242 to 462 s each on 16 vCPUs (AMD EPYC).", "rev-vdW-DF2 single point on a slab in our DFT code, with a search for lower electronic states, 3 runs (96 atoms): 377 to 910 s each on 16 vCPUs (AMD EPYC, Intel Xeon).", "a search for a fragment's poses with the learned potential PET-MAD (101 atoms): 1,587 s on 16 vCPUs (Intel Xeon).", "a search for a step's saddles with the learned potential PET-MAD (101 atoms): 1,026 s on 16 vCPUs (AMD EPYC).", "rev-vdW-DF2 search for a saddle and its ends in our DFT code, with the learned potential PET-MAD choosing the steps (101 atoms): 3,080 s on 16 vCPUs (Intel Xeon).", "r²SCAN+rVV10 single point on a slab in our DFT code, with a search for lower electronic states (96 atoms): 1,243 s on 16 vCPUs (Intel Xeon).", "optB88-vdW single point on a slab in our DFT code, with a search for lower electronic states (96 atoms): 943 s on 16 vCPUs (Intel Xeon).", "RPBE single point on a slab in our DFT code, with a search for lower electronic states (96 atoms): 274 s on 16 vCPUs (AMD EPYC).", "rev-vdW-DF2 single point on a slab in our DFT code, with a search for lower electronic states (101 atoms): 203 s on 32 vCPUs (Intel Xeon).", "r²SCAN+rVV10 single point on a slab in our DFT code, with a search for lower electronic states (101 atoms): 750 s on 32 vCPUs (AMD EPYC).", "optB88-vdW single point on a slab in our DFT code, with a search for lower electronic states (101 atoms): 307 s on 32 vCPUs (AMD EPYC).", "RPBE single point on a slab in our DFT code, with a search for lower electronic states (101 atoms): 179 s on 32 vCPUs (Intel Xeon).", "rev-vdW-DF2 force constants of an adsorbate by finite differences in our DFT code (101 atoms): 829 s on 16 vCPUs (AMD EPYC)."]}